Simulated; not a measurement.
{"formula": "Sr3Bi2Te2S4", "space_group": "R-3m", "property": "band gap under pressure", "method": {"name": "r²SCAN+rVV10, from cells of slightly less and more volume with the shape and atoms relaxed, at 0 K", "program": "dft", "known_error": "In our tests of r²SCAN on nine mostly stiff crystals without moments, the gap's dE/d ln V was on average 1.0 eV from the measured one and its dE/dP 7 meV per GPa, though a soft crystal's error per GPa can be many times that."}, "notes": ["Its molecules, chains or layers are only weakly bound to one another, so the modulus, and any slope per GPa, is rough.", "The remaining notes are on the crystal's structure and ground state.", "The ground state's two gaps alone don't show whether spin–orbit coupling has inverted the bands.", "Without spin–orbit coupling, the gap in r²SCAN+rVV10 of a compound of Pb, Bi or Po can be far wider than the real one, as it is in PbTe and Bi₂Te₃.", "With spin–orbit coupling a gap in r²SCAN+rVV10 is usually too narrow, unless the bands are inverted, so it needn't be nearer the real one than the gap without."], "caution": "Some of these results are doubtful; see the notes after them.", "structure": {"cell": {"a": 4.261, "c": 61.865}, "sites": [["Sr", "3a", 0, 0, 0], ["Sr", "6c", 0, 0, 0.2773], ["Bi", "6c", 0, 0, 0.4458], ["Te", "6c", 0, 0, 0.1923], ["S", "6c", 0, 0, 0.0835], ["S", "6c", 0, 0, 0.3614]], "relaxed_in": "r²SCAN+rVV10", "starting_structure": "a calculated one, made by putting other elements into a structure from the Materials Project or the Crystallography Open Database and relaxing it with the learned potential PET-OMat"}, "values": {"gap_slope_with_pressure_meV_per_GPa": null, "gap_slope_with_log_volume_eV": null, "least_direct_gap_slope_with_log_volume_eV": null, "hydrostatic_bulk_modulus_GPa": 36.5}, "ground_state": {"method": "r²SCAN+rVV10", "program": "dft", "energy_above_hull_meV_per_atom": 12, "band_gap_eV": 1.32, "band_gap_with_spin_orbit_eV": 0.44, "magnetic_order": "none"}, "notes_on_the_results": {"notes": ["With 2% less and more volume (steps of 0.02 in ln V), and the shape and atoms relaxed, the pressure changes by +0.82 and −0.64 GPa, which is a bulk modulus of 36.5 GPa. Each 1% of volume changes a by 0.22% and c by 0.56%.", "The r²SCAN+rVV10 gap changes by −73 meV when squeezed and by +83 meV when stretched. Those make no single slope. The squeezed side alone gives a dE/d ln V of 3.63 eV and the stretched side 4.16, and neither counts as a result.", "The least direct gap changes by −73 meV when squeezed and by +83 meV when stretched. Those make no single slope. The squeezed side alone gives a dE/d ln V of 3.63 eV and the stretched side 4.16, and neither counts as a result.", "Spin–orbit coupling more than halves the gap in r²SCAN+rVV10, so these values, which leave it out, may be far off."]}, "run_times": {"this_property": ["r²SCAN+rVV10 relaxation in a fixed cell, 7 runs (11 atoms, 169 k-points): from 12 s (4 steps) to 22 s (5 steps) on 16 vCPUs (AMD EPYC), summing to 1.7 min.", "r²SCAN+rVV10 single point with band energies, 3 runs (11 atoms, 49 k-points, bands at 15 k-points): 14 to 16 s each on 4 vCPUs (AMD EPYC), summing to 46 s.", "Together these used 31 vCPU-minutes."]}}